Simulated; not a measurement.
{"formula": "Na5RuO5", "space_group": "C2/m", "property": "band gap", "method": {"name": "HSE06, without phonons or spin–orbit coupling", "program": "dft", "known_error": "In our one test on a magnet of a 4d or 5d metal HSE06's gap was about 2 eV wider than the measured one, and in 44 magnetic insulators of 3d metals it missed by 0.7 eV on average."}, "notes": ["Whether the gap is direct is judged in the zone of the magnetic cell, which is twice as large as the crystal's primitive cell and folds its bands.", "The remaining notes are on the crystal's structure and ground state.", "r²SCAN can choose the wrong magnetic order, or give one to a crystal that really has none."], "caution": "Some of these results are doubtful; see the notes after them.", "structure": {"cell": {"a": 10.608, "b": 4.328, "c": 6.333, "beta": 108.53}, "sites": [["Na", "2a", 0, 0, 0], ["Na", "4i", 0.3049, 0, 0.1808], ["Na", "4i", 0.3221, 0, 0.6419], ["Ru", "2c", 0, 0, 0.5], ["O", "2d", 0, 0.5, 0.5], ["O", "4i", 0.1318, 0, 0.3456], ["O", "4i", 0.1419, 0, 0.7908]], "relaxed_in": "r²SCAN", "starting_structure": "a calculated one from the Alexandria database"}, "values": {"band_gap_eV": 1.51, "gap_type": "indirect, but nearly direct", "least_direct_gap_eV": 1.53}, "ground_state": {"method": "r²SCAN", "program": "dft", "energy_above_hull_meV_per_atom": 60, "band_gap_eV": 0.4, "magnetic_order": "antiferromagnetic"}, "notes_on_the_results": {"notes": ["HSE06 can hold up moments and open a false gap in a compound of a 4d or 5d metal that is really a metal, as many ruthenates and molybdates are.", "The remaining notes are on the crystal's structure and ground state.", "The ground state leaves out spin–orbit coupling, which is strong on Ru, and can change or remove the moments, and with them the order and any gap."]}, "run_times": {"this_property": ["HSE06 single point with band energies (22 atoms, 30 k-points, bands at 5 k-points, spin-polarised): 60 s on 16 vCPUs (Intel Xeon)."]}}